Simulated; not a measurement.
{"title": "Selective deposition: HfCl₄ [hafnium tetrachloride] on a layer of the inhibitor hexyne [3-hexyne] on bare Ru(0001)", "layer": {"each_molecule_binds_by": "hexyne → C₆H₉* + ½ H₂", "molecules_in_the_full_cell": 5, "molecules_per_nm2": 3.2, "note": "The layer is taken as given here, whether or not it would form and last at a process's temperature."}, "notation": "A star marks what is bound to the surface, and an inhibitor's group is written as its formula in square brackets.", "series": [{"series": "Selective deposition: HfCl₄ [hafnium tetrachloride] on a layer of hexyne [3-hexyne] on each surface", "what_changes": "the surface"}, {"series": "Selective deposition: each precursor on a layer of hexyne [3-hexyne] on bare Ru(0001)", "what_changes": "the precursor"}, {"series": "Selective deposition: HfCl₄ [hafnium tetrachloride] on a layer of each inhibitor on bare Ru(0001)", "what_changes": "the inhibitor"}], "method": {"slab": "The slab was cut from the bulk crystal, with 4 atomic layers. The lowest 2 are held at the bulk's places. Its pattern was then repeated in a wider cell. Learned potentials proposed the layer's packing. For this record DFT relaxed all but the 50 held atoms of the slab's 175 (Ru₁₀₀C₃₀H₄₅), in a periodic cell of 13.49 by 13.49 Å at 120° (1.57 nm²) that is 27.5 Å high. Those atoms and that height are the full layer's.", "dft": "Plane-wave PAW DFT, with a cutoff of 510 eV (around which the plane waves fade out), a 2×2 mesh of k-points shifted from Γ by 0.5 and 0.5 of a step, Gaussian smearing of 0.2 eV and a dipole correction. Each gas is one molecule in a box, at the same cutoff. Structures were converged on r²SCAN+rVV10's own forces, to 0.05 eV/Å, or at worst 0.1, unless a doubt says otherwise, by our optimiser, in which a learned potential only chooses the next point. Each energy is then a single point with a search for lower electronic states, magnetic ones included. The values in optB88-vdW and rev-vdW-DF2 are such single points on r²SCAN+rVV10's structures, and not those methods' own minima or saddles.", "search": "The structures were proposed by the potential PET-MAD (PET-MAD-S 1.6, learned from r²SCAN without spin), with D3(BJ) added. For binding, the whole precursor was dropped on the layer from up to 32 starts, and the lowest were briefly annealed with the layer. A reaction's own start counts as bound too, unless the potential's way in to it has a hump that would hinder it. A lower start behind such a hump is noted, or listed as a reaction if it binds by over 1.8 eV. Each search's energies count from the lowest, in DFT, of a few forms of the layer alone, among them any lower one that it had itself made. These reactions were searched, unless a note says otherwise: the sort that is fastest on the clean face and up to two others, at the roomiest places that the layer leaves, and the likeliest of a few sorts of attack on the inhibitor. For each, the precursor was lowered into the layer from up to 32 starts, held with its bonds half made, and annealed. The lowest structures were climbed to saddles, or scanned along those bonds. Where the top was low, the precursor was also drawn back out by stages, to look for a higher point on its way in. DFT then converged the best path's top and its products, but didn't follow the path between them. A saddle has a negative curvature in DFT along the reacting bonds, and may have soft unstable motions besides. Where none was reached, the top is a structure that springs held, without the springs' energy, which can lie above or below the true saddle. Where the way in has a top too, the values are for the one whose free energy at 500 K is estimated to be higher, and each rate takes whichever is higher by its own method and temperature. A second learned potential also annealed some of the best structures, and its structure is used where DFT found that clearly lower. A lower pose or path, or another reaction altogether, may exist.", "states": "All of these are r²SCAN+rVV10's, unless a key names another method. An atom's number is its place in the cell, and a bonded neighbour is any atom within about 1.3 times the sum of the covalent radii, which at a saddle can be a mere contact. Energies count from the surface before the step, with any arriving gas far away. The dipole is the whole cell's, and is positive where its positive end is on top. The room above a site is the mean distance to the inhibitors' nearest heavy atom from points 1.5, 3 and 4.5 Å above it, each counted up to 6 Å. Positions are those of the precursor and the atoms that hold it, with the vacuum along +z.", "rates": "Rates are by transition-state theory, from each named method's energies on r²SCAN+rVV10's structures, with a value for each temperature. The spread is the range of the methods' logarithms. rev-vdW-DF2 and optB88-vdW are close kin, so their agreement shows little. Gases are ideal, with their translation, rigid rotation, symmetry number and spin. Vibrations from the clean face are r²SCAN+rVV10's harmonic ones for the same sort of state without the inhibitor, so they leave out any entropy that crowding takes. Estimated vibrations come from a rule of ours, which turns a gas's rigid motions into soft vibrations and is fitted to calculated ones, so their prefactors are only typical ones. On 919 calculated states, most of them outside that fit, it misses the free energy's thermal part by 12% on average (about 13-fold in a rate at 280 °C), and by far more with bulky ligands, so it's shifted to match a like calculated state where there is one. Every site is taken to cover 0.2 nm², to match the calculated one, to ignore its neighbours and to trap each molecule that strikes it while it's empty. Desorption follows from that by detailed balance. “At once” marks a constant over kT/h, about 10¹³ s⁻¹, where this theory fails and no spread is given. A reaction's rate is how fast an unreacted site is converted for good, if that were its only reaction. A product can fall back until its by-product leaves, or until a further step uses it up, which is assumed to take a second. Only the time that a site spends unreacted is counted, so a rate can exceed that step's. The rate includes the wait for a molecule, so it can't exceed the collisions, and methods that all reach that limit may still differ on the barrier. Tunnelling, other conformers and a weakly bound molecule's free gliding are left out, so the spread isn't the whole error. These are single steps on an ideal face, and not rates of growth."}, "known_errors": ["This method's transition states missed our check against measurements: r²SCAN+rVV10 put 18 of 19, mostly of small molecules on silicon and metals, lower against the gas than experiments do, and was off by 0.38 eV on average (76% of their mean size, or 3.7 decades in a rate at 250 °C), and rev-vdW-DF2 by 0.30 eV (59%). A second check judged r²SCAN+rVV10's mean errors by pass marks that we fixed beforehand. Its measurements are mostly of small molecules, and its desorptions mostly of weakly bound ones, near 200 K. The 55 free-energy barriers to desorption from metals were 22% off, mostly too high, which passes, but is no better than guessing one value for all (rev-vdW-DF2 was 30% off, mostly too low, and misses). Without Au and Ag r²SCAN+rVV10's error is 32%, which would miss. The 31 on bare oxides and graphite were 18% off, which passes (rev-vdW-DF2 was 29% off, and misses). The 20 prefactors of desorption were 1.5 decades off, mostly too high, which only just passes, but is no better than guessing one value for all. The 16 free-energy barriers to a first reaction on metals were 26% off, mostly too low, which misses (rev-vdW-DF2 was 26% off, mostly too low, and misses). The 14 free-energy barriers to a layer's decomposition on metals were 51% off, mostly too high, which misses, and is no better than guessing one value for all (rev-vdW-DF2 was 50% off, and misses). The worst was four times too high, in a perfect layer that left its fragments no free site, and 3 more layers gave no value. The 10 chances that a precursor reacts at a collision were 4.2 decades off, too high in 8, which misses, and is no better than guessing one value for all (rev-vdW-DF2 was 4.0 decades off, too high in 8, and misses). About half of those references are our estimates from the dose that saturates a face, whereas the calculation is for its best site. The 12 chances that H₂ or CH₄ reacts at a collision with a metal were 1.6 decades off, too high in 12, which passes (rev-vdW-DF2 was 1.0 decades off, too high in 10, and passes). The 43 full layers' densities were 27% off, which misses. On metals the outcome was right for 42 of 43 molecules that react on heating, and 18 of 27 that leave whole, which misses. Another 5 of its slowest cases hadn't ended. No rate was checked for a precursor of Mo, Ru or Hf, on a native oxide, or for any precursor on a layer.", "The layer is one packing in a small periodic cell, on an ideal slab, and a missing molecule repeats in every cell. A real layer has a range of gaps, and boundaries and dirt, and can spread aside to make room. A co-reactant can also change it, as by hydrolysing a silane's remaining ligands. So these numbers don't say whether a real film grows. No barrier in a layer has been checked against a measurement.", "Forty cases on layers were searched again, from another seed and with twice the effort. In r²SCAN+rVV10, 76 bound states moved by 0.06 eV on average (5% of the binding), and three were lower by 0.2 to 0.9 eV. 126 reactions' tops moved by 0.15 eV (13% of their mean distance from the gas's level): 12 were lower by 0.2 to 1.3 eV, and 14 higher by 0.2 to 1.0. So the fastest rate at 250 °C moved over a hundredfold on 17 of 75 faces. Both searches share their potentials and their rules for sites, and can miss the same path.", "Outside the rates, energies are electronic ones, extrapolated to no smearing, with no zero-point, thermal or entropy terms and no spin–orbit coupling. They hold for this slab and coverage, and the slab's size wasn't varied for this case.", "These are calculated steps on ideal slabs, and no forecast of whether or where a film grows, even where the methods agree. A rule that we built on such steps called 22 of 50 published cases of selective deposition rightly (44%), where always saying “no selectivity” gets 25."], "on_the_full_layer": {"the_layer_alone": {"room_above_the_roomiest_site_Å": 2.4, "work_function_eV": 3.4, "dipole_e_Å": 1.52}, "binding": {"value": {"quantity": "adsorption energy of the whole precursor, which is negative where it binds", "eV": {"r²SCAN+rVV10": -0.49, "optB88-vdW": -0.58, "rev-vdW-DF2": -0.4}, "agreement": "The slab's 3 methods with dispersion agree on the sign, and span 0.18 eV, or 37% of r²SCAN+rVV10's value."}, "held_by": "no bond or hydrogen bond, going by distances", "shortest_distances_Å": {"its Hf to an inhibitor's H": 2.84}, "height_of_its_Hf_above_the_undisturbed_layer's_highest_heavy_atom_Å": 2.5, "bader_charge_of_the_bound_molecule_e": -0.01}, "reactions": [{"sort": "scission of its Hf–Cl bond", "equation": "HfCl₄ → HfCl₃* + Cl*", "outcome": "DFT converged a saddle. On the way in between the inhibitors, the potential found no hump that lay above both its own top of the reaction and a level 1.1 eV under the gas.", "doubts": ["Some of these results are doubtful; see the notes after them."], "values": [{"quantity": "energy of the saddle, from the layer and the gas apart", "eV": {"r²SCAN+rVV10": 0.48, "optB88-vdW": 0.63, "rev-vdW-DF2": 0.83}, "agreement": "The slab's 3 methods with dispersion agree on the sign, and span 0.35 eV, or 73% of r²SCAN+rVV10's value."}, {"quantity": "barrier, from the bound precursor to the saddle", "eV": {"r²SCAN+rVV10": 0.96, "optB88-vdW": 1.21, "rev-vdW-DF2": 1.22}, "agreement": "The slab's 3 methods with dispersion span 0.26 eV, or 27% of r²SCAN+rVV10's value."}, {"quantity": "that top less the same reaction's on the clean face, each from its own reactants apart, in its own cell and at its own best site, which needn't be the same one", "eV": {"r²SCAN+rVV10": 3.29, "optB88-vdW": 2.87, "rev-vdW-DF2": 3.15}, "agreement": "The slab's 3 methods with dispersion agree on the sign, and span 0.42 eV, or 13% of r²SCAN+rVV10's value."}, {"quantity": "reaction energy with all the products on the surface, from the layer and the gas apart", "eV": {"r²SCAN+rVV10": 0.19, "optB88-vdW": 0.21, "rev-vdW-DF2": 0.46}, "agreement": "The slab's 3 methods with dispersion agree on the sign, and span 0.27 eV, or 142% of r²SCAN+rVV10's value."}], "states": [{"state": "the reaction's top", "energy_eV": 0.48, "lengths_Å": {"Hf176–Cl177": 3.2, "Cl177–Ru76": 2.95}, "height_of_its_Hf_above_the_undisturbed_layer's_highest_heavy_atom_Å": 0.5, "bonded_neighbours_Å": {"Ru76": "C149 2.13, C148 2.33, 9 Ru at 2.62 to 2.83", "Hf176": "C147 2.24, C151 2.86, Cl179 2.32, Cl180 2.35, Cl178 2.36, H158 2.34", "Cl177": "Ru80 2.48"}, "bader_charges_e": {"Ru76": 0.21, "Hf176": 2.36, "Cl177": -0.61}, "work_function_eV": 4.13, "dipole_e_Å": 0.88}, {"state": "the products on the surface", "energy_eV": 0.19, "lengths_Å": {"Hf176–Cl177": 4.74, "Cl177–Ru76": 2.49}, "height_of_its_Hf_above_the_undisturbed_layer's_highest_heavy_atom_Å": 0.9, "bonded_neighbours_Å": {"Ru76": "C149 2.13, Cl177 2.49, 9 Ru at 2.67 to 2.75", "Hf176": "C147 2.16, C146 2.70, Cl178 2.32, Cl179 2.33, Cl180 2.34", "Cl177": "Ru96 2.44, Ru80 2.47, Ru76 2.49"}, "bader_charges_e": {"Ru76": 0.23, "Hf176": 2.32, "Cl177": -0.5}, "work_function_eV": 3.9, "dipole_e_Å": 1.08}], "positions_Å": {"the reaction's top": "Ru76 12.15 0.76 12.37; Ru80 14.83 0.76 12.32; C147 12.78 3.05 15.13; C151 10.66 0.84 16.13; H158 10.81 1.72 16.77; Hf176 13.12 1.96 17.06; Cl177 14.00 0.14 14.58; Cl178 13.41 -0.25 17.86; Cl179 14.98 3.13 17.81; Cl180 11.68 2.94 18.63"}, "notes_on_the_results": {"doubts": ["Its saddle wasn't followed down to the reactants and the products."]}}], "not_searched": ["No attack on the inhibitor was searched, since none of the usual sorts suits it and this precursor."], "rates": {"celsius": [150, 250, 350], "gas_pressure_Pa": 10, "log10_collisions_with_a_site_per_second": [4.2, 4.1, 4.1], "the_whole_molecule": {"vibrations": "estimated", "entropy_of_adsorption_J_per_mol_K_at_250_C_and_1_bar": -164, "desorption": {"log10_prefactor_per_second_at_250_C": 16.5, "arrhenius_activation_energy_eV_at_250_C": {"r²SCAN+rVV10": 0.37, "optB88-vdW": 0.46}, "log10_rate_constant_per_second": {"r²SCAN+rVV10": [12.0, 12.9, "at once"], "rev-vdW-DF2": ["at once", "at once", "at once"], "optB88-vdW": [11.0, 12.0, 12.7]}}, "log10_share_of_sites_taken_if_it_did_not_react": {"r²SCAN+rVV10": [-7.9, -8.8, -9.4], "rev-vdW-DF2": [-8.9, -9.7, -10.1], "optB88-vdW": [-6.8, -7.9, -8.7], "spread": [2.1, 1.8, 1.4]}}, "reactions": [{"equation": "HfCl₄ → HfCl₃* + Cl*", "note": "By r²SCAN+rVV10 at 150 °C its product mostly falls back, so its rate rests on the assumed further step, and would be higher if that is quicker.", "vibrations": "from the clean face and estimated", "over_its_transition_state_from_the_bound_molecule": {"log10_prefactor_per_second_at_250_C": 12.0, "arrhenius_activation_energy_eV_at_250_C": {"r²SCAN+rVV10": 0.96, "rev-vdW-DF2": 1.22, "optB88-vdW": 1.2}, "log10_rate_constant_per_second": {"r²SCAN+rVV10": [0.6, 2.8, 4.3], "rev-vdW-DF2": [-2.5, 0.3, 2.2], "optB88-vdW": [-2.3, 0.4, 2.3], "spread": [3.1, 2.5, 2.1]}}, "log10_reverse_rate_constant_per_second": {"r²SCAN+rVV10": [9.1, 9.7, 10.2], "rev-vdW-DF2": [8.2, 9.0, 9.6], "optB88-vdW": [7.5, 8.5, 9.1], "spread": [1.6, 1.2, 1.1]}, "log10_rate_of_first_reaching_its_product_per_site_per_second": {"r²SCAN+rVV10": [-7.2, -6.0, -5.1], "rev-vdW-DF2": [-11.4, -9.4, -8.0], "optB88-vdW": [-9.1, -7.5, -6.4], "spread": [4.2, 3.4, 2.9]}, "log10_rate_per_site_per_second": {"r²SCAN+rVV10": [-16.3, -15.7, -15.3], "rev-vdW-DF2": [-19.6, -18.4, -17.5], "optB88-vdW": [-16.6, -15.9, -15.5], "spread": [3.3, 2.7, 2.2]}}]}}, "on_the_layer_with_one_molecule_missing": {"the_layer_alone": {"room_above_the_roomiest_site_Å": 2.9, "work_function_eV": 3.57, "dipole_e_Å": 1.39}, "binding": {"doubts": ["Some of these results are doubtful; see the notes after them."], "value": {"quantity": "adsorption energy of the whole precursor, which is negative where it binds", "eV": {"r²SCAN+rVV10": -0.44, "optB88-vdW": -0.52, "rev-vdW-DF2": -0.36}, "agreement": "The slab's 3 methods with dispersion agree on the sign, and span 0.16 eV, or 36% of r²SCAN+rVV10's value."}, "held_by": "no bond or hydrogen bond, going by distances", "shortest_distances_Å": {"its Hf to an inhibitor's H": 3.23}, "height_of_its_Hf_above_the_undisturbed_layer's_highest_heavy_atom_Å": 2.5, "bader_charge_of_the_bound_molecule_e": 0.0, "notes_on_the_results": {"doubts": ["The whole precursor also has a lower state between the inhibitors. In r²SCAN+rVV10 it lies at -1.06 eV from the gas, and a held structure on that way in at -0.39. The rates don't wait in it, and so may be too high where it's cool."]}}, "reactions": [{"sort": "scission of its Hf–Cl bond", "equation": "HfCl₄ → HfCl₃* + Cl*"}], "not_searched": ["No attack on the inhibitor was searched, since none of the usual sorts suits it and this precursor."], "rates": {"celsius": [150, 250, 350], "gas_pressure_Pa": 10, "log10_collisions_with_a_site_per_second": [4.2, 4.1, 4.1], "the_whole_molecule": {"vibrations": "estimated", "entropy_of_adsorption_J_per_mol_K_at_250_C_and_1_bar": -164, "desorption": {"log10_rate_constant_per_second": {"r²SCAN+rVV10": [12.6, "at once", "at once"], "rev-vdW-DF2": ["at once", "at once", "at once"], "optB88-vdW": [11.5, 12.5, "at once"]}}, "log10_share_of_sites_taken_if_it_did_not_react": {"r²SCAN+rVV10": [-8.4, -9.2, -9.7], "rev-vdW-DF2": [-9.3, -10.0, -10.4], "optB88-vdW": [-7.4, -8.4, -9.1], "spread": [1.9, 1.6, 1.3]}}, "reactions": [{"equation": "HfCl₄ → HfCl₃* + Cl*"}]}}, "run_times": ["annealing of the layer with the learned potential PET-MAD and D3(BJ), 2 runs (160 to 175 atoms): 296 to 1,172 s each on 16 vCPUs (AMD EPYC, Intel Xeon).", "search for the precursor's poses on the layer with the learned potential PET-MAD and D3(BJ), 2 runs (165 to 180 atoms): 469 to 539 s each on 16 vCPUs (AMD EPYC).", "search for the precursor's reaction in the layer with the learned potential PET-MAD and D3(BJ), 2 runs (165 to 180 atoms): 2,076 to 3,660 s each on 16 vCPUs (AMD EPYC).", "r²SCAN+rVV10 relaxation of a molecule in the DFT code, with the learned potential PET-MAD choosing the steps (5 atoms): 25 s on 8 vCPUs (AMD EPYC).", "r²SCAN+rVV10 single point of a molecule in the DFT code, with a search for lower electronic states (5 atoms): 30 s on 8 vCPUs (AMD EPYC).", "r²SCAN+rVV10 relaxation, with the learned potential PET-MAD choosing the steps, 16 runs (160 to 180 atoms): 67 to 1,207 s each on 16 vCPUs (AMD EPYC, Intel Xeon).", "anneals by molecular dynamics, and relaxations with a learned potential, and not DFT, 6 runs (165 to 180 atoms): 82 to 210 s each on one shared H100.", "r²SCAN+rVV10 single point, with a search for lower electronic states, 10 runs (160 to 180 atoms): 1,402 to 10,060 s each on 16 vCPUs (AMD EPYC, Intel Xeon).", "r²SCAN+rVV10 search for a saddle in the DFT code, with the learned potential PET-MAD choosing the steps, 4 runs (165 to 180 atoms): 354 to 673 s each on 16 vCPUs (AMD EPYC, Intel Xeon).", "rev-vdW-DF2 single point, with a search for lower electronic states, 10 runs (160 to 180 atoms): 655 to 4,168 s each on 16 vCPUs (AMD EPYC, Intel Xeon).", "optB88-vdW single point, with a search for lower electronic states, 10 runs (160 to 180 atoms): 774 to 3,545 s each on 16 vCPUs (AMD EPYC, Intel Xeon).", "rev-vdW-DF2 single point of a molecule in the DFT code, with a search for lower electronic states (5 atoms): 24 s on 8 vCPUs (AMD EPYC).", "optB88-vdW single point of a molecule in the DFT code, with a search for lower electronic states (5 atoms): 24 s on 8 vCPUs (AMD EPYC).", "r²SCAN+rVV10 held relaxation, with the learned potential PET-MAD choosing the steps (165 atoms): 831 s on 16 vCPUs (AMD EPYC)."]}